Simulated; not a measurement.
{"formula": "Rb3LaNp2Te6", "space_group": "C2/m", "property": "refractive index and optical absorption", "method": {"name": "r²SCAN+rVV10 by independent particles, moved to HSE06's gap, without excitons, local fields, phonons or spin–orbit coupling", "program": "dft", "known_error": "We have no test on magnets, and in our tests on 54 other crystals with direct gaps over 1.2 eV, it missed the refractive index measured below the gap by 3% on average."}, "notes": ["Spin–orbit coupling, which is left out, splits a partly filled f shell, and may change the gap and this spectrum markedly.", "The onsets share the error of HSE06's gap. We have no test on such magnets, and in our tests on four magnetic dioxides of actinides HSE06 missed the measured gap by 0.3 eV on average.", "Coordinates of k are in the reciprocal axes of the conventional cell.", "The remaining notes are on the crystal's structure and ground state.", "A partly filled 5f shell has several states in r²SCAN, and a calculation can end in one that is up to 0.1 eV per atom above the lowest, with another gap and another ranking of the magnetic orders.", "The ground state's moments on neptunium are the spins alone, without the orbital moments that spin–orbit coupling brings. The real moments on neptunium, and their order, may be quite different, or they may vanish.", "Spin–orbit coupling, which is left out, splits the 5f bands of neptunium, and may change the band gap markedly.", "With moments on an open 5f shell, the gap in r²SCAN+rVV10 was typically one to two thirds of HSE06's in our tests, both without spin–orbit coupling, which may narrow them.", "r²SCAN+rVV10 can choose the wrong magnetic order, or give one to a crystal that really has none."], "caution": "The crystal's structure or ground state is in some doubt; see the notes after the results.", "values": {"refractive_index_at_long_wavelengths": 2.43, "electronic_permittivity": 5.9, "refractive_index_at_589_nm": 2.93, "refractive_index_at_589_nm_by_polarisation": {"at 9° from c": 2.49, "nearly perpendicular to the bc plane": 2.94, "along b": 3.32}, "birefringence_at_long_wavelengths": 0.256, "birefringence_at_589_nm": 0.828, "abbe_number": null, "onset_of_direct_absorption_at_1_per_μm_eV": 2.04, "onset_above_band_gap_eV": 0.42, "onset_of_direct_absorption_at_10_per_μm_eV": 2.34, "direct_absorption_at_589_nm_per_μm": 2.6, "efficiency_of_an_ideal_solar_cell_0.5_μm_thick_by_direct_absorption_percent": 16.1}, "structure": {"cell": {"a": 8.038, "b": 13.952, "c": 8.845, "beta": 107.77}, "sites": [["Rb", "2a", 0, 0, 0], ["Rb", "4g", 0, 0.335, 0], ["La", "2d", 0, 0.5, 0.5], ["Np", "4h", 0, 0.1669, 0.5], ["Te", "4i", 0.2301, 0, 0.707], ["Te", "8j", 0.2385, 0.3311, 0.708]], "relaxed_in": "r²SCAN+rVV10", "starting_structure": "a calculated one from the Alexandria database"}, "ground_state": {"method": "r²SCAN+rVV10", "program": "dft", "energy_above_hull_meV_per_atom": 1, "magnetic_order": "ferromagnetic", "kind_of_order_is_decided_in_this_method": false}, "notes_on_the_results": {"notes": ["Every transition is moved up by 0.83 eV, which makes the least direct gap 2.04 eV, as in HSE06. The band gap in HSE06 is 1.62 eV, and without phonons nothing is absorbed between the two.", "The transition across r²SCAN+rVV10's least direct gap, at the zone-boundary point k = (0.5, 0.5, −0.5), is weak: its Kane energy 2|p|²/m is 0.71 eV, as a mean over polarisations. The first transition at that point whose mean Kane energy is 1 eV or more lies 1.26 eV higher.", "Some polarisation reaches 1 per μm at 2.04 eV, and at 2.34 eV all of them do, a spread of 0.29 eV. The first polarisation lies along b and the last at 4° from c, 90° apart.", "Up to 9 eV, the mean ε₂, smoothed by 0.1 eV, has peaks of 2.6 at 2.5 eV, 6.2 at 3.8 eV and 8.1 at 6.4 eV.", "Light of 589 nm lies above the direct gap, so the index there is the real part of a complex one, which we haven't tested and which can change fast with the wavelength. The mean index doesn't rise from 656 nm to 486, where it is 2.71 and 2.62, so it has no Abbe number.", "Sunlight (AM1.5G) offers 24.7 mA/cm² above the band gap of 1.62 eV, of which a film 500 nm thick on a mirror, with no reflection at its front, absorbs 13.3 by direct transitions. With only the radiative loss of a perfect absorber with that gap, a film's efficiency would be 16.1%. With so indirect a gap a real film also absorbs with a phonon's help, as silicon does, and could be far more efficient.", "In a magnet one shift for all transitions is crude, and those within an ion's own shell, which colour many such crystals, are missing. With Np, spin–orbit coupling could lower the edge by anything from almost nothing to about 1.2 eV, and no value from this spectrum is corrected for that. If p, d or f levels of Np and Te form a band edge, spin–orbit coupling mixes them, which can brighten a weak or forbidden transition, though not one that parity forbids, and can shrink the spread between polarisations. r²SCAN+rVV10 misplaces the f levels of La and Np, so the transitions from or to them are unreliable.", "The remaining notes are on the crystal's structure and ground state.", "The magnetic order is undecided, since the states that were compared may fill their orbitals differently.", "The gap depends on the magnetic order: on the k-points of the final runs in r²SCAN+rVV10, an order with opposed spins at +2.4 meV per Np has a gap about 0.3 eV wider than the given order's."]}, "run_times": {"this_property": ["HSE06 single point with band energies, with its SCF unconverged (12 atoms, 3×3×3 k-mesh, bands at 5 k-points, spin-polarised): 2.8 min on 16 vCPUs (Intel Xeon).", "HSE06 single point with band energies (12 atoms, 3×3×3 k-mesh, bands at 5 k-points, spin-polarised): 33 min on 16 vCPUs (Intel Xeon).", "HSE06 single point with band energies (12 atoms, 3×3×3 k-mesh, bands at 5 k-points, spin-polarised): 12 min on 32 vCPUs (Intel Xeon).", "PBEsol+U single point, 3 runs (12 atoms, 8 k-points, spin-polarised): 28 s to 2.6 min each on 4 vCPUs (Intel Xeon), summing to 4.3 min.", "PBEsol+U search for the lowest filling of the orbitals (12 atoms, 8 k-points, spin-polarised, light settings): 6.3 min on 4 vCPUs (Intel Xeon).", "r²SCAN+rVV10 single point with independent-particle optics, 2 runs (12 atoms, 96 k-points, spin-polarised): 10 min (1 k-point for the optics, 58 empty bands) and 74 min (115 empty bands, k·p interpolation between the k-points) on 16 vCPUs.", "Together these used 39 vCPU-hours."]}}